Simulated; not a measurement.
{"formula": "FeCo3", "space_group": "P4/mmm", "property": "Bader charges", "method": {"name": "r²SCAN, with Bader's analysis of the density", "program": "our DFT code", "known_error": "In our tests on over 100 crystals, our DFT code's and VASP's mean charges of an element differed by 0.01 e in the median, and by about 0.3 e at most, in perchlorates, where our DFT code's match a calculation with all the electrons."}, "notes": ["Sites are numbered by element in the order of the structure's list, and are given only where an element's atoms differ by 0.05 e or more.", "A Bader charge is not an oxidation state: in a salt it's usually smaller, and in an alloy it also counts how the atoms share the space.", "Our own script averages the atoms' charges, and gives any maximum of the density on a bond between two like atoms of a non-metal or metalloid to those atoms.", "Electrons between the atoms, as in an electride, count as an atom's unless the density has a maximum there.", "The remaining notes are on the crystal's structure and ground state.", "r²SCAN puts the magnetic metals Cr, Fe and Co too low in energy beside many of their compounds, so one that has been made can seem unstable, most of all where that element is among its competing phases.", "r²SCAN can give a metal moments that are too large, or that the real one lacks, and can choose the wrong order."], "caution": "The crystal's structure or ground state is in some doubt; see the notes after the results.", "values": {"mean_charges_e": {"Fe": 0.18, "Co": -0.06}, "charges_of_unlike_sites_e": {"Co1": -0.02, "Co2": -0.08}, "mean_basin_volumes_Å3": {"Fe": 11.2, "Co": 11.1}}, "structure": {"cell": {"a": 2.473, "c": 7.252}, "sites": [["Fe", "1a", 0, 0, 0], ["Co", "1b", 0, 0, 0.5], ["Co", "2h", 0.5, 0.5, 0.261]], "relaxed_in": "r²SCAN", "starting_structure": "a calculated one from the Materials Project"}, "ground_state": {"method": "r²SCAN", "program": "our DFT code", "energy_above_hull_meV_per_atom": 110, "magnetic_order": "ferromagnetic"}, "notes_on_the_results": {"notes": ["The remaining notes are on the crystal's structure and ground state.", "Another structure of this formula, one from the Materials Project in space group Pm-3m, lies 14 meV per atom below the crystal."]}, "run_times": {"this_property": ["Our DFT code, r²SCAN single point with Bader charges (4 atoms, 4,704 k-points, spin-polarised): 73 s on 4 vCPUs (AMD EPYC)."]}}